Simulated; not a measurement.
{"formula": "NiPd", "space_group": "R-3m", "property": "electric field gradients and quadrupole couplings", "method": {"name": "r²SCAN", "program": "our DFT code", "known_error": "In our tests on 74 crystals, none a known magnet or with a U, 83 quadrupole couplings lay typically 10% from the measured ones, but small ones can be far off, and in four salts with nearly degenerate d orbitals Fe's Mössbauer splittings were mostly 1.6 to 3 times too large."}, "notes": ["The gradients are for atoms at rest. Vzz is the tensor's principal value of largest size. A coupling is the size of eQVzz/h, for the isotope's tabulated quadrupole moment Q (Stone, IAEA, INDC(NDS)-0833, 2021).", "The gradient at Pd is what is left of large parts that cancel. In our repeats of gradients over 0.3 × 10²¹ V/m² that passed our other checks, our DFT code's and VASP's sizes differed by over a quarter at 3 of 36 sites of Pd and 12 of 55 of Pt.", "The gradient at Ni is less sure than the known error says. In our repeats of gradients over 0.3 × 10²¹ V/m² that passed our other checks, our DFT code's and VASP's sizes differed by over a quarter at 17 of 48 sites of Ni and 12 of 44 of Ir, against 4% of all others.", "The gradients are those of the magnetic state, whose order, uneven filling of the orbitals or slight distortion can give a site a gradient or an asymmetry that the structure's symmetry forbids. Where it makes a site's atoms differ, the largest is given. An NQR line leaves out the hyperfine field of that order, which would split it.", "The remaining notes are on the crystal's structure and ground state.", "r²SCAN can give a metal moments that are too large, or that the real one lacks, and can choose the wrong order."], "caution": "Some of these results are doubtful; see the notes after them.", "values": {"sites": {"Ni": {"Vzz_1e21_V_per_m2": -2.15, "asymmetry": 0.0, "Vzz_axis": "along c", "isotope": "61Ni", "quadrupole_coupling_size_MHz": 8.4, "highest_NQR_line_MHz": 4.2}, "Pd": {"Vzz_1e21_V_per_m2": 3.94, "asymmetry": 0.0, "isotope": "105Pd", "quadrupole_coupling_size_MHz": 62.9, "highest_NQR_line_MHz": 18.9}}}, "structure": {"cell": {"a": 2.68, "c": 12.673}, "sites": [["Ni", "3a", 0, 0, 0], ["Pd", "3b", 0, 0, 0.5]], "relaxed_in": "r²SCAN", "starting_structure": "a calculated one from the Materials Project"}, "ground_state": {"method": "r²SCAN", "program": "our DFT code", "energy_above_hull_meV_per_atom": 49, "magnetic_order": "ferromagnetic"}, "notes_on_the_results": {"notes": ["By Löwdin's projections, Ni's d orbitals hold 8.70 electrons, and dxy + dx²−y² − (dxz + dyz)/2 − dz² is −0.01, with z along the axis of Vzz. These counts move charge from anions to cations, so they compare only between sites with like neighbours, and to about 0.03 electron. A positive imbalance makes Vzz more positive, but uneven p orbitals, which aren't counted, often outweigh it.", "At Pd, a coarser mesh of k-points may change the gradient by up to a quarter, or by 0.04 × 10²¹ V/m² where it is small."]}, "run_times": {"this_property": ["Our DFT code, r²SCAN single point with electric field gradients (2 atoms, 42,592 k-points, spin-polarised): 61 s on 16 vCPUs (AMD EPYC).", "Our DFT code, r²SCAN single point with electric field gradients (2 atoms, 16,384 k-points, spin-polarised): 95 s on 4 vCPUs (AMD EPYC).", "Our DFT code, r²SCAN single point (2 atoms, 8,788 k-points, spin-polarised): 64 s on 4 vCPUs (AMD EPYC).", "Together these used 27 vCPU-minutes."]}}